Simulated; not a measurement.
{"formula": "Cs3SiF7", "space_group": "P4/mbm", "property": "phonon spectrum", "method": {"name": "harmonic phonons by finite displacements in r²SCAN", "program": "The DFT code for the forces and phonopy 4.13 for the interpolation, with our own scripts for the force constants and sums", "known_error": "In our tests of r²SCAN on insulators without moments, the highest optical frequency at Γ, without any longitudinal shift, was typically 1.3% from the measured one (91 crystals) and the entropy at 298 K 1.2% (62), with nine in ten within about 6 and 4%, but one soft polar mode was 30% too low."}, "notes": ["The force constants are from frozen waves at 6 distinct wavevectors, on a superlattice that is at least 12 Å across.", "The LO–TO splitting is from Born charges and ε∞ found by perturbation theory with r²SCAN.", "The optical frequencies at Γ are without the shift of the longitudinal modes.", "The sums over the modes are given whether or not the crystal survives to each temperature, and leave out anharmonicity and thermal expansion.", "An instability between the calculated wavevectors could be missed, as could a weak one to a uniform strain.", "The Debye temperature is that of a Debye spectrum with the same mean frequency, and can lie far from the usual one, which rests on the sound waves.", "The dispersion's lines are in the reciprocal axes of the conventional cell, and run from Γ up to the wave that doubles the primitive cell. A point with * is interpolated, which is least sure for the lowest branches, and can make a real mode imaginary. At ζ = 0 the longitudinal modes have their shift for that direction.", "The remaining notes are on the crystal's structure and ground state.", "The gap of a halide in r²SCAN is typically 25 to 35% too narrow, by our tests."], "caution": "Some of these results are doubtful; see the notes after them.", "structure": {"cell": {"a": 8.256, "c": 6.175}, "sites": [["Cs", "2a", 0, 0, 0], ["Cs", "4h", 0.1935, 0.6935, 0.5], ["Si", "2d", 0, 0.5, 0], ["F", "2b", 0, 0, 0.5], ["F", "4g", 0.1452, 0.6452, 0], ["F", "8k", 0.3973, 0.8973, 0.1953]], "relaxed_in": "r²SCAN", "starting_structure": "a measured one from the Crystallography Open Database"}, "values": {"has_imaginary_modes": null, "highest_frequency_cm-1": 769, "optical_frequencies_at_gamma_cm-1": [43, 43, 50, 51, 51, 51, 56, 58, 63, 63, 64, 66, 66, 71, 78, 79, 79, 88, 88, 89, 89, 89, 89, 94, 94, 96, 100, 102, 111, 138, 138, 179, 179, 255, 256, 258, 258, 265, 268, 387, 389, 391, 392, 392, 397, 468, 468, 469, 469, 470, 470, 473, 474, 474, 486, 645, 646, 706, 706, 708, 709, 746, 746], "highest_longitudinal_frequency_at_gamma_cm-1": 765, "frequencies_at_zone_boundary_cm-1": {"M": [13, 13, 38, 38, 44, 44, 45, 45, 56, 56, 58, 58, 68, 68, 69, 69, 78, 78, 79, 79, 82, 82, 89, 89, 91, 91, 99, 99, 107, 107, 112, 112, 139, 139, 189, 189, 256, 256, 259, 259, 266, 266, 389, 389, 390, 390, 392, 392, 468, 468, 469, 469, 473, 473, 476, 476, 481, 481, 646, 646, 707, 707, 709, 709, 769, 769], "A": [27, 27, 44, 44, 46, 46, 53, 53, 54, 54, 61, 61, 62, 62, 74, 74, 77, 77, 82, 82, 85, 85, 90, 90, 92, 92, 96, 96, 107, 107, 139, 139, 149, 149, 182, 182, 256, 256, 259, 259, 268, 268, 385, 385, 390, 390, 396, 396, 467, 467, 474, 474, 476, 476, 477, 477, 480, 480, 645, 645, 703, 703, 731, 731, 744, 744], "X": [33, 33, 36, 36, 37, 37, 50, 50, 56, 56, 58, 58, 65, 65, 66, 66, 79, 79, 80, 80, 80, 80, 87, 87, 90, 90, 99, 99, 104, 104, 108, 108, 158, 158, 180, 180, 256, 256, 258, 258, 266, 266, 388, 388, 392, 392, 392, 392, 467, 467, 468, 468, 473, 473, 474, 474, 482, 482, 645, 645, 709, 709, 723, 723, 755, 755], "R": [36, 36, 43, 43, 44, 44, 50, 50, 55, 55, 64, 64, 64, 64, 72, 72, 77, 77, 82, 82, 86, 86, 88, 88, 90, 90, 92, 92, 110, 110, 150, 150, 158, 158, 167, 167, 256, 256, 258, 258, 268, 268, 386, 386, 392, 392, 397, 397, 467, 467, 468, 468, 471, 471, 479, 479, 485, 485, 645, 645, 709, 709, 734, 734, 735, 735], "Z": [40, 40, 42, 42, 43, 43, 43, 52, 56, 56, 58, 61, 64, 69, 69, 71, 74, 76, 80, 80, 82, 83, 83, 91, 92, 92, 96, 96, 112, 123, 139, 139, 146, 160, 177, 177, 256, 256, 258, 258, 266, 270, 385, 389, 391, 396, 396, 397, 467, 467, 470, 470, 473, 477, 477, 479, 481, 483, 645, 646, 702, 702, 714, 733, 733, 769]}, "dispersion_cm-1": {"(ζ, 0, 0)": {"ζ = 0": [0, 0, 0, 43, 45, 50, 51, 51, 53, 56, 58, 63, 64, 64, 66, 66, 71, 78, 79, 79, 88, 88, 89, 89, 89, 91, 94, 97, 100, 103, 108, 111, 138, 171, 179, 190, 255, 256, 258, 258, 265, 268, 387, 389, 391, 392, 392, 397, 468, 468, 469, 470, 470, 473, 474, 474, 477, 486, 645, 646, 706, 708, 709, 740, 746, 762], "ζ = 1/4*": [18, 19, 26, 41, 42, 46, 47, 50, 55, 56, 57, 61, 65, 66, 66, 71, 74, 78, 79, 80, 80, 85, 88, 88, 90, 91, 97, 99, 99, 104, 107, 110, 144, 168, 179, 186, 255, 256, 258, 258, 265, 267, 388, 389, 391, 392, 392, 395, 468, 468, 468, 468, 472, 473, 474, 475, 478, 484, 645, 646, 708, 709, 711, 735, 749, 760], "ζ = 1/2": [33, 33, 36, 36, 37, 37, 50, 50, 56, 56, 58, 58, 65, 65, 66, 66, 79, 79, 80, 80, 80, 80, 87, 87, 90, 90, 99, 99, 104, 104, 108, 108, 158, 158, 180, 180, 256, 256, 258, 258, 266, 266, 388, 388, 392, 392, 392, 392, 467, 467, 468, 468, 473, 473, 474, 474, 482, 482, 645, 645, 709, 709, 723, 723, 755, 755]}, "(ζ, ζ, 0)": {"ζ = 0": [0, 0, 0, 43, 45, 50, 51, 51, 53, 56, 58, 63, 64, 64, 66, 66, 71, 78, 79, 79, 88, 88, 89, 89, 89, 91, 94, 97, 100, 103, 108, 111, 138, 171, 179, 190, 255, 256, 258, 258, 265, 268, 387, 389, 391, 392, 392, 397, 468, 468, 469, 470, 470, 473, 474, 474, 477, 486, 645, 646, 706, 708, 709, 740, 746, 762], "ζ = 1/4*": [12, 26, 31, 41, 41, 46, 48, 51, 54, 56, 56, 59, 61, 66, 67, 76, 76, 77, 79, 79, 80, 80, 87, 89, 92, 93, 98, 100, 100, 105, 110, 111, 139, 163, 179, 189, 255, 256, 258, 258, 265, 267, 388, 389, 390, 392, 392, 393, 468, 468, 468, 469, 473, 473, 474, 476, 479, 484, 645, 646, 707, 708, 709, 726, 757, 765], "ζ = 1/2": [13, 13, 38, 38, 44, 44, 45, 45, 56, 56, 58, 58, 68, 68, 69, 69, 78, 78, 79, 79, 82, 82, 89, 89, 91, 91, 99, 99, 107, 107, 112, 112, 139, 139, 189, 189, 256, 256, 259, 259, 266, 266, 389, 389, 390, 390, 392, 392, 468, 468, 469, 469, 473, 473, 476, 476, 481, 481, 646, 646, 707, 707, 709, 709, 769, 769]}, "(0, 0, ζ)": {"ζ = 0": [0, 0, 0, 43, 43, 50, 51, 51, 51, 56, 60, 63, 63, 64, 66, 66, 71, 78, 79, 79, 88, 88, 89, 89, 89, 89, 94, 94, 100, 102, 103, 138, 138, 171, 179, 179, 255, 256, 258, 258, 265, 268, 387, 389, 391, 392, 392, 397, 468, 468, 469, 469, 470, 470, 473, 474, 481, 486, 645, 646, 706, 706, 709, 746, 746, 765], "ζ = 1/4*": [24, 24, 44, 46, 46, 46, 46, 47, 51, 58, 58, 59, 61, 70, 70, 73, 73, 77, 78, 78, 78, 85, 85, 89, 92, 92, 95, 95, 108, 113, 125, 138, 138, 166, 178, 178, 255, 256, 258, 258, 265, 269, 386, 389, 391, 394, 394, 397, 467, 467, 470, 470, 473, 473, 473, 476, 481, 484, 645, 646, 704, 704, 712, 739, 739, 767], "ζ = 1/2": [40, 40, 42, 42, 43, 43, 43, 52, 56, 56, 58, 61, 64, 69, 69, 71, 74, 76, 80, 80, 82, 83, 83, 91, 92, 92, 96, 96, 112, 123, 139, 139, 146, 160, 177, 177, 256, 256, 258, 258, 266, 270, 385, 389, 391, 396, 396, 397, 467, 467, 470, 470, 473, 477, 477, 479, 481, 483, 645, 646, 702, 702, 714, 733, 733, 769]}}, "density_of_states": {"bin_width_cm-1": 40, "percent_of_modes": [4, 25, 17, 4, 4, 0, 9, 0, 0, 9, 0, 12, 3, 0, 0, 0, 3, 4, 4, 1]}, "mean_frequency_cm-1": 262, "mean_frequency_by_element_cm-1": {"Cs": 62, "Si": 559, "F": 305}, "debye_temperature_of_the_mean_frequency_K": 503, "widest_gap_cm-1": 159, "branch_groups": [{"branches": 36, "range_cm-1": [0, 190], "kinetic_energy_percent": {"Cs": 50, "F": 47}}, {"branches": 6, "range_cm-1": [255, 270], "kinetic_energy_percent": {"F": 100}}, {"branches": 6, "range_cm-1": [385, 397], "kinetic_energy_percent": {"F": 100}}, {"branches": 10, "range_cm-1": [467, 486], "kinetic_energy_percent": {"F": 90}}, {"branches": 2, "range_cm-1": [645, 646], "kinetic_energy_percent": {"F": 100}}, {"branches": 6, "range_cm-1": [702, 769], "kinetic_energy_percent": {"Si": 64, "F": 36}}], "zero_point_energy_meV_per_atom": 48.7, "vibrational_free_energy_meV_per_atom": {"50 K": 48, "100 K": 42, "200 K": 22, "298 K": -7, "600 K": -136, "1000 K": -363}, "vibrational_entropy_J_per_K_mol_atoms": {"50 K": 6.3, "100 K": 13.9, "200 K": 24.7, "298 K": 32.5, "600 K": 48.2, "1000 K": 60.5}, "isochoric_heat_capacity_J_per_K_mol_atoms": {"50 K": 8.8, "100 K": 13.2, "200 K": 18.1, "298 K": 20.8, "600 K": 23.6, "1000 K": 24.4}, "isochoric_specific_heat_at_298_K_J_per_g_K": 0.409, "mean_on_site_force_constant_N_per_m": {"Cs": 36, "Si": 622, "F": 148}, "rms_displacement_along_one_axis_at_298_K_Å": null, "rms_displacement_along_one_axis_at_0_K_Å": null, "rms_displacement_by_axis_at_298_K_Å": null}, "ground_state": {"method": "r²SCAN", "program": "dft", "energy_above_hull_meV_per_atom": 0, "magnetic_order": "none"}, "notes_on_the_results": {"notes": ["The zone's boundary is listed only where a wave doubles the cell. The softest mode there has 77% of its kinetic energy on Cs and 23% on F, and moves the atoms mostly perpendicular to c. Cs moves furthest.", "A mode at Γ or on the zone's boundary is too soft, beside the calculation's noise, to be sure of its frequency or that it's real, so the displacements are unsettled and may be far off, and the sums at 50 to 200 K are less sure than the rest."]}, "run_times": {"this_property": ["r²SCAN single point, 15 runs (22 atoms, 32 k-points): 17 to 26 s each on 4 vCPUs (AMD EPYC), summing to 6.1 min.", "r²SCAN single point, 38 runs (44 atoms, 16 k-points): 14 to 21 s each on 16 vCPUs (AMD EPYC), summing to 11 min.", "r²SCAN DFPT permittivity and Born charges with their ground state (22 atoms, 24 k-points, further k-points of its own for the field's response): 12 s on 16 vCPUs (AMD EPYC).", "phonopy, phonon spectrum and thermal properties from given force constants (22 atoms): 4 s on 4 vCPUs (AMD EPYC).", "phonopy, phonon density of states from given force constants (22 atoms): 3 s on 4 vCPUs (AMD EPYC).", "phonopy, phonon dispersion from given force constants (22 atoms): 1 s on 4 vCPUs (AMD EPYC).", "Together these used 3.3 vCPU-hours."]}}